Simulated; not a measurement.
{"step": "IrO(cod)* → IrO* + cod*", "abbreviations": {"cod": "1,5-cyclooctadiene, C8H12"}, "face": "Ir(211)", "about": "Part of a network of reactions for the thermal atomic layer deposition of Ir on itself. The slab was cut from the crystal at rev-vdW-DF2's lattice (a = 3.859 Å), and is 8.5 Å thick, with its lowest 50% of atoms held. It has (111) terraces three atoms wide, between (100) steps. In rev-vdW-DF2's tests of this slab with Cl, CO and an adatom, a finer k-mesh than the energies' moved an energy of adsorption by up to 0.008 eV (0.4%), a wider cell (where the site was the same) by 0.009 eV (0.5%), and more held layers by 0.02 eV (1.2%), where the percentages are of those energies' mean size.", "method": "Plane-wave PAW DFT in our DFT code. rev-vdW-DF2 made the structures and vibrations, from starts that learned potentials proposed, and r²SCAN+rVV10, optB88-vdW and RPBE are single points on those structures. optB88-vdW is close kin to rev-vdW-DF2, so their agreement shows little, and RPBE has no dispersion, so it binds large fragments too weakly. A star marks what is adsorbed. Each fragment is alone in its cell on a clean face, where a film that grows is crowded and rough. Energies are electronic, with no zero-point energy unless they say so. The slab is Ir120, with its lowest 60 atoms held, in a cell of 1.82 nm² by 27.5 Å, with a dipole correction. Its k-mesh is 2×2 shifted for structures and 2×2 shifted for energies, which are extrapolated from a Gaussian smearing of 0.2 eV. Each energy had a search for lower electronic states. rev-vdW-DF2's also tested for a magnet, and the other methods have spin only where it found one. Wavenumbers are with the slab held still, so by the reduced mass the stretch of a bond to one of its atoms is too low, by up to about half where that atom is much the lighter. Reactants and products are each at their lowest found, and apart, from runs that aren't among those timed here. Atoms count as bonded within 1.22 times the sum of their covalent radii plus 0.1 Å, and hollows of different stacking aren't told apart.", "search": "The learned potential PET-MAD began 32 scans, and refined the lowest, which it also tried at 24 other places. Another learned potential climbed from 32 copies of the lowest tops. DFT tried 3 of the lowest paths, and a lower one may exist. Moves between sites and conformers are taken to be faster than the step. One calculator jumped between all these structures, which is the likely cause of any warning on its trajectory's energy.", "known_errors": ["Against 15 barriers of small molecules on Ru, Rh, Ir and NiAl, derived from measurements (three are those of functionals that match molecular beams, one of them RPBE), the mean absolute error was 0.41 eV (46% of the mean size) in rev-vdW-DF2, 0.50 (55%) in r²SCAN+rVV10, 0.35 (39%) in optB88-vdW and 0.16 (18%) in RPBE. On average rev-vdW-DF2 put the 7 from the gas 0.56 eV (77%) too low, the 5 splittings on the surface 0.29 eV (31%) too low and the 3 recombinations 0.28 eV (22%) too high. In rev-vdW-DF2, 29 differences between them of over 0.2 eV (0.87 on average) were 58% off, and 86% had the right sign. So rev-vdW-DF2 missed our pass mark (0.2 eV and 25%, with differences under 50% off and 85% right in sign). RPBE met it. Trends between faces are barely tested. No measured case had a halogen, a precursor or a large ligand, or was on Mo or a silicide.", "In all 26 whole reactions that were checked against tabulated enthalpies (of metal halides, carbonyls and RuO₄), all four methods put the way from the gaseous precursor to the film too far uphill, by a mean 1.6 to 1.9 eV a molecule (47% to 57% of the mean size). Their spread doesn't show this error, and how it's shared among the steps is unknown.", "A random 162 steps were searched again on PET-MAD alone, about three times as hard and from another seed. In rev-vdW-DF2 its top was over 0.1 eV lower (about 14% of a typical barrier) in 24, and that much higher in 11. Only 10 of the lower ones were converged saddles that lead to the products, and those were at most 0.5 eV lower.", "As a test of the program alone, VASP made r²SCAN+rVV10 single points on the same structures for 1099 steps of smaller fragments without spin. Its barriers differed from our DFT code's by a mean 0.004 eV (0.6% of their mean size), and by at most 0.03."], "outcome": "The top is a saddle that was converged on DFT's forces, with a negative curvature along its mode. DFT relaxations from its two sides gave the structures before and after it. Those could stop at 0.05 eV/Å, so either may be a shelf and no true minimum.", "top_above_the_reactants_eV": {"rev-vdW-DF2": 0.93, "r²SCAN+rVV10": 1.0, "optB88-vdW": 0.81, "RPBE": 0.87, "range": "0.19 eV, 21% of their mean size (0.19 eV without RPBE)"}, "reaction_energy_eV": {"rev-vdW-DF2": -0.65, "r²SCAN+rVV10": -0.63, "optB88-vdW": -0.68, "RPBE": -0.94, "range": "0.31 eV, 43% of their mean size (0.05 eV without RPBE)", "signs": "agree"}, "rates": {"about": "By transition-state theory, at kT/h over the highest in free energy of the top and the two sides, with no tunnelling, diffusion or count of equivalent paths. Where two fragments meet, a constant is per site, and is to be multiplied by both coverages. The adsorbate's atoms vibrate harmonically on a rigid slab, with imaginary modes and those under 50 cm⁻¹ raised to that, which understates the entropy of what is loosely bound.", "°C": [200, 300, 400], "forward": {"rev-vdW-DF2_zero_point_change_to_the_top_eV": -0.01, "rev-vdW-DF2_prefactor_over_the_top_at_300_°C_per_s": "2.5e+13", "log10_rate_constant_per_s": {"rev-vdW-DF2": [3.6, 5.3, 6.6], "r²SCAN+rVV10": [2.8, 4.7, 6.1], "optB88-vdW": [4.8, 6.4, 7.5], "RPBE": [4.1, 5.8, 7.0], "range": [2.0, 1.7, 1.4], "range_without_RPBE": [2.0, 1.7, 1.4]}}, "backward": {"rev-vdW-DF2_zero_point_change_to_the_top_eV": -0.03, "rev-vdW-DF2_prefactor_over_the_top_at_300_°C_per_s": "3.2e+12", "log10_rate_constant_per_s": {"rev-vdW-DF2": [-4.0, -1.1, 0.9], "r²SCAN+rVV10": [-4.5, -1.5, 0.6], "optB88-vdW": [-3.0, -0.3, 1.7], "RPBE": [-6.5, -3.1, -0.8], "range": [3.5, 2.8, 2.5], "range_without_RPBE": [1.5, 1.2, 1.1]}}}, "in_rev-vdW-DF2": {"apart": {"IrO(cod)*": "Ir to 5 Ir; C to 1 Ir; C to 2 Ir; H to 1 Ir; O to 1 Ir", "IrO*": "Ir to 5 Ir", "cod*": "C to 1 Ir (×4)"}, "along_the_path": {"before": {"eV_against_the_top_on_the_structures_mesh": -0.11, "parting_Ir1–C12_Å": 2.24, "bonded": "Ir to 5 Ir; C to 1 Ir (×2); O to 2 Ir"}, "top": {"eV_against_the_top_on_the_structures_mesh": 0.0, "parting_Ir1–C12_Å": 2.61, "bonded": "Ir to 5 Ir; C to 1 Ir (×2); O to 2 Ir"}, "after": {"eV_against_the_top_on_the_structures_mesh": -0.25, "parting_Ir1–C12_Å": 3.91, "bonded": "Ir to 5 Ir; C to 1 Ir; C to 2 Ir; H to 1 Ir; O to 2 Ir"}}, "at_the_top": {"bonds_to_the_slab_Å": {"Ir1–Ir(s)": [2.59, 2.6, 2.62, 2.69, 2.7], "C2–Ir(s)": [2.2], "C4–Ir(s)": [2.2], "O22–Ir(s)": [1.99, 2.1]}, "own_bonds_Å": {"C2–C4": 1.43, "C4–C6": 1.52, "C6–C9": 1.53, "C9–C12": 1.49, "C12–C14": 1.36, "C14–C16": 1.51, "C2–C19": 1.52, "C16–C19": 1.55, "Ir1–O22": 2.1}, "bader_charge_e": -0.42, "bader_charges_e": {"Ir1": 0.23, "C2": -0.09, "C4": -0.09, "C6": 0.05, "C9": 0.01, "C12": -0.07, "C14": -0.04, "C16": 0.05, "C19": 0.05, "O22": -0.8}, "work_function_eV": {"clean": 5.53, "with_it": 4.68}, "d_band_centre_of_the_bonded_atoms_when_clean_eV": -2.08, "largest_move_of_a_slab_atom_Å": 0.16, "wavenumbers_cm-1": "41i 56 76 102 117 130 139 147 186 211 229 280 294 298 320 359 370 438 533 538 599 658 680 715 752 794 822 836 875 938 949 970 976 1029 1033 1127 1146 1167 1228 1235 1258 1279 1292 1309 1335 1344 1356 1360 1386 1400 1412 1428 1443 1587 2699 2841 2902 2904 2920 2923 2941 2948 2982 3003 3003 3029", "structure_Å": "Ir1 0.00 0.00 0.80; C2 -3.24 3.18 2.27; H3 -4.28 3.52 2.33; C4 -2.30 4.24 2.12; H5 -2.76 5.25 2.21; C6 -0.86 4.31 2.60; H7 -0.87 4.30 3.70; H8 -0.50 5.31 2.31; C9 0.23 3.36 2.08; H10 0.18 3.38 0.97; H11 1.20 3.85 2.31; C12 0.40 1.93 2.50; H13 1.42 1.56 2.37; C14 -0.46 1.12 3.18; H15 -0.06 0.17 3.53; C16 -1.80 1.49 3.79; H17 -1.59 2.30 4.51; H18 -2.10 0.62 4.40; C19 -3.08 1.86 3.01; H20 -3.38 1.02 2.37; H21 -3.87 1.89 3.79; O22 -1.88 -0.56 1.56; Ir(s) -0.10 1.35 -1.41; Ir(s) 0.46 -1.39 -1.35; Ir(s) 2.29 0.41 -0.58; Ir(s) -1.78 -1.89 0.09; Ir(s) -2.39 0.80 0.05; Ir(s) -2.87 3.49 0.13"}}, "notes": ["Whatever has over nine atoms other than H is in a wider cell than the rest. Each energy is taken against its own cell's clean slab."], "run_times": ["a search for a fragment's poses with the learned potential PET-MAD (142 atoms): 1,282 s on 16 vCPUs (AMD EPYC).", "a search for a step's saddles with the learned potential PET-MAD (142 atoms): 3,942 s on 16 vCPUs (AMD EPYC).", "rev-vdW-DF2 search for a saddle and its ends in our DFT code, with the learned potential PET-MAD choosing the steps, 2 runs (142 atoms): 2,090 to 2,695 s each on 16 vCPUs (AMD EPYC, Intel Xeon).", "rev-vdW-DF2 relaxation of a slab in our DFT code (120 atoms): 117 s on 16 vCPUs (AMD EPYC).", "rev-vdW-DF2 single point on a slab in our DFT code, with a search for lower electronic states, 3 runs (120 to 142 atoms): 104 to 723 s each on 16 vCPUs (AMD EPYC, Intel Xeon).", "r²SCAN+rVV10 single point on a slab in our DFT code, with a search for lower electronic states, 2 runs (120 to 142 atoms): 311 to 785 s each on 16 vCPUs (AMD EPYC, Intel Xeon).", "optB88-vdW single point on a slab in our DFT code, with a search for lower electronic states, 2 runs (120 to 142 atoms): 102 to 120 s each on 16 vCPUs (AMD EPYC).", "RPBE single point on a slab in our DFT code, with a search for lower electronic states, 2 runs (120 to 142 atoms): 76 to 171 s each on 16 vCPUs (AMD EPYC, Intel Xeon).", "searches for saddles and their ends with a learned potential, and not DFT (142 atoms): 29 s on one shared H100.", "rev-vdW-DF2 force constants of an adsorbate by finite differences in our DFT code, 4 runs (142 atoms): 1,593 to 4,057 s each on 16 vCPUs (AMD EPYC, Intel Xeon)."]}